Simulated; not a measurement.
{"formula": "CaNi4Ga6", "space_group": "P-6m2", "property": "electric field gradients and quadrupole couplings", "method": {"name": "r²SCAN", "program": "our DFT code", "known_error": "In our tests on 74 crystals, 83 quadrupole couplings of various elements lay typically 10% from the measured ones, and within 25% four times in five, though small ones can be far off."}, "notes": ["The gradients are for atoms at rest. Vzz is the tensor's principal value of largest size. A coupling is the size of eQVzz/h, for the isotope's tabulated quadrupole moment Q (Stone, IAEA, INDC(NDS)-0833, 2021). A site's number counts its element's sites in the structure's order."], "caution": "Some of these results are doubtful; see the notes after them.", "values": {"sites": {"Ca": {"Vzz_1e21_V_per_m2": -1.53, "asymmetry": 0.0, "isotope": "43Ca", "quadrupole_coupling_size_MHz": 1.51, "highest_NQR_line_MHz": 0.324}, "Ni1": {"Vzz_1e21_V_per_m2": -2.87, "asymmetry": 0.0, "isotope": "61Ni", "quadrupole_coupling_size_MHz": 11.3, "highest_NQR_line_MHz": 5.63}, "Ni2": {"Vzz_1e21_V_per_m2": -1.48, "asymmetry": 0.32, "isotope": "61Ni", "quadrupole_coupling_size_MHz": 5.8, "highest_NQR_line_MHz": 2.95}, "Ga1": {"Vzz_1e21_V_per_m2": -3.61, "asymmetry": 0.4, "Vzz_axis": "along c", "isotope": "69Ga", "quadrupole_coupling_size_MHz": 14.9, "highest_NQR_line_MHz": 7.67}, "Ga2": {"Vzz_1e21_V_per_m2": -2.07, "asymmetry": 0.91, "Vzz_axis": "at right angles to c", "isotope": "69Ga", "quadrupole_coupling_size_MHz": 8.56, "highest_NQR_line_MHz": 4.84}}}, "structure": {"cell": {"a": 6.891, "c": 3.92}, "sites": [["Ca", "1a", 0, 0, 0], ["Ni", "1c", "1/3", "2/3", 0], ["Ni", "3k", 0.7878, 0.2122, 0.5], ["Ga", "3j", 0.5342, 0.4658, 0], ["Ga", "3k", 0.1982, 0.8018, 0.5]], "relaxed_in": "r²SCAN", "starting_structure": "a calculated one from the Alexandria database"}, "ground_state": {"method": "r²SCAN", "program": "our DFT code", "energy_above_hull_meV_per_atom": 70, "magnetic_order": "none"}, "notes_on_the_results": {"notes": ["By Löwdin's projections, Ga1's p orbital along the axis of Vzz holds 0.82 electrons, and the two across it 0.75 each on average; Ga2's p orbital along the axis of Vzz holds 0.80 electrons, and the two across it 0.72 each on average. These counts move charge from anions to cations, so they compare only between sites with like neighbours, and to about 0.03 electron. In our tests an imbalance of under 0.2 electron followed the gradient poorly.", "The gradient at Ni1 and Ni2 is less sure than the known error says. In our repeats of gradients over 0.3 × 10²¹ V/m² that passed our other checks, our DFT code's and VASP's sizes differed by over a quarter at 17 of 48 sites of Ni and 12 of 44 of Ir, against 4% of all others.", "At Ca, Ni1 and Ni2, a coarser mesh of k-points may change the gradient by up to a quarter, or by 0.04 × 10²¹ V/m² where it is small.", "Where the asymmetry is near 1, Vzz's sign and axis say little."]}, "run_times": {"this_property": ["Our DFT code, r²SCAN single point with electric field gradients, 2 runs (11 atoms): 32 s (637 k-points) and 53 s (1,296 k-points) on 4 vCPUs (AMD EPYC).", "Our DFT code, r²SCAN single point (11 atoms, 637 k-points): 47 s on 4 vCPUs (AMD EPYC).", "Together these used 8.8 vCPU-minutes."]}}